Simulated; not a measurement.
{"series": "Capture at the (+1/0) level of defects on a site of In in zinc-blende InP", "what_changes": "the atom that is put in", "about": "These values are gathered from the members' own records, and the series may have further members that aren't given here. A pair of members is compared in the methods that have both. The methods disagree on it if two put it in opposite orders, each by more than any stated margin, and it's otherwise too close to tell if one is within that margin. Signs are counted likewise. A percentage is null where the mean size is within the margin. Agreement between methods doesn't show that they're right.", "quantities": [{"quantity": "the level above the valence band, in eV", "methods_and_checks": ["DFT, in supercells of 120 to 224 sites, with the screened hybrid HSE06, r²SCAN with 1/ε∞ of exact exchange (DD-r²SCAN), the middle-range hybrid HISS and plain r²SCAN. Each has its own band edges and its own curves, along the line between the two charges' minima. A small v is a vacancy. HSE06's levels passed their lab check, missing 55 measured ones, mostly in Si, Ge and GaN, by 0.13 eV on average (10% of the gap), while HISS's and r²SCAN's failed it. HSE06's differences within a host missed by 0.14 eV, nearly their own mean size, its only three in oxides were about 0.4 eV too shallow, and no gate oxide or silicon nitride was checked."], "members": [{"member": "P_In", "note": "Its own record has further notes.", "HSE06": 1.12, "DD-r²SCAN": 1.16, "HISS": 1.32}, {"member": "Ti_In", "HISS": 0.37, "r²SCAN": 0.66}, {"member": "Cr_In", "note": "Its own record has further notes."}, {"member": "As_In", "DD-r²SCAN": 0.92, "r²SCAN": 0.64}, {"member": "Nb_In"}, {"member": "Mo_In", "HSE06": 1.05, "HISS": 1.19, "r²SCAN": 0.89}, {"member": "Tc_In"}, {"member": "Ru_In", "HSE06": 0.83, "HISS": 0.86}, {"member": "Rh_In", "note": "Its own record has further notes.", "HSE06": 0.5, "DD-r²SCAN": 0.55}, {"member": "Pd_In", "note": "Its own record has further notes.", "HISS": 0.08, "r²SCAN": 0.08}, {"member": "Sb_In", "HSE06": 1.16, "HISS": 1.4, "r²SCAN": 0.89}, {"member": "Ta_In", "DD-r²SCAN": 0.92, "HISS": 1.03, "r²SCAN": 0.72}, {"member": "W_In", "HSE06": 1.19, "DD-r²SCAN": 1.26, "HISS": 1.38}, {"member": "Re_In", "DD-r²SCAN": 0.6, "HISS": 0.69, "r²SCAN": 0.38}, {"member": "Os_In", "HSE06": 1.01, "DD-r²SCAN": 1.03, "HISS": 1.11}, {"member": "Ir_In", "note": "Its own record has further notes.", "HSE06": 0.7, "HISS": 0.75, "r²SCAN": 0.57}, {"member": "Pt_In", "note": "Its own record has further notes."}, {"member": "Au_In", "note": "Its own record has further notes. It's outside the gap in r²SCAN.", "HSE06": 0.05, "r²SCAN": -0.03}, {"member": "Bi_In", "HSE06": 0.75, "DD-r²SCAN": 0.77, "HISS": 0.95, "r²SCAN": 0.51}]}, {"quantity": "the mean of the two charges' relaxation energies, in eV", "methods_and_checks": ["DFT, in supercells of 120 to 224 sites, with the screened hybrid HSE06, r²SCAN with 1/ε∞ of exact exchange (DD-r²SCAN), the middle-range hybrid HISS and plain r²SCAN. Each has its own band edges and its own curves, along the line between the two charges' minima. A small v is a vacancy. These missed their lab check: 20 in HSE06, mostly in GaN, were too large by 0.17 eV on average (53% of their mean), as an offset and not a factor, though changes within a host were good to 28%."], "members": [{"member": "P_In", "note": "Its own record has further notes.", "HSE06": 0.22, "HISS": 0.25, "r²SCAN": 0.19}, {"member": "Ti_In", "HISS": 0.25}, {"member": "Cr_In", "note": "Its own record has further notes.", "HSE06": 0.19}, {"member": "As_In", "HSE06": 0.19, "DD-r²SCAN": 0.19}, {"member": "Nb_In"}, {"member": "Mo_In", "DD-r²SCAN": 0.09, "r²SCAN": 0.09}, {"member": "Tc_In", "r²SCAN": 0.09}, {"member": "Ru_In", "DD-r²SCAN": 0.19}, {"member": "Rh_In", "note": "Its own record has further notes.", "HISS": 0.22}, {"member": "Pd_In", "note": "Its own record has further notes. HISS's rests on an extended curve.", "HISS": 0.15, "r²SCAN": 0.07}, {"member": "Sb_In", "HSE06": 0.19, "DD-r²SCAN": 0.19}, {"member": "Ta_In"}, {"member": "W_In", "HSE06": 0.09, "DD-r²SCAN": 0.09, "r²SCAN": 0.08}, {"member": "Re_In", "r²SCAN": 0.09}, {"member": "Os_In", "r²SCAN": 0.15}, {"member": "Ir_In", "note": "Its own record has further notes."}, {"member": "Pt_In", "note": "Its own record has further notes."}, {"member": "Au_In", "note": "Its own record has further notes.", "HSE06": 0.15}, {"member": "Bi_In", "HSE06": 0.15, "DD-r²SCAN": 0.15}]}, {"quantity": "the classical barrier to capturing an electron, in eV, where the level is in the gap and the curves give one under 2.5", "methods_and_checks": ["DFT, in supercells of 120 to 224 sites, with the screened hybrid HSE06, r²SCAN with 1/ε∞ of exact exchange (DD-r²SCAN), the middle-range hybrid HISS and plain r²SCAN. Each has its own band edges and its own curves, along the line between the two charges' minima. A small v is a vacancy. These missed their lab check: half of 16 in HSE06 were 0.12 to 2.3 eV where the measured activation energy is under 0.09, so a high one doesn't show that the real capture is slow."], "members": [{"member": "P_In", "note": "Its own record has further notes. HISS's rests on an extended curve.", "HSE06": 0.0, "DD-r²SCAN": 0.02, "HISS": 0.03, "r²SCAN": 0.0}, {"member": "Ti_In"}, {"member": "Cr_In", "note": "Its own record has further notes. HSE06's, DD-r²SCAN's, HISS's and r²SCAN's rest on an extended curve."}, {"member": "As_In", "note": "DD-r²SCAN's and HISS's rest on an extended curve.", "HSE06": 0.08, "r²SCAN": 0.07}, {"member": "Nb_In"}, {"member": "Mo_In", "r²SCAN": 0.01}, {"member": "Tc_In"}, {"member": "Ru_In", "note": "HSE06's, DD-r²SCAN's, HISS's and r²SCAN's rest on an extended curve.", "r²SCAN": 0.06}, {"member": "Rh_In", "note": "Its own record has further notes. HSE06's, DD-r²SCAN's, HISS's and r²SCAN's rest on an extended curve."}, {"member": "Pd_In", "note": "Its own record has further notes. DD-r²SCAN's and HISS's rest on an extended curve."}, {"member": "Sb_In", "HSE06": 0.0, "DD-r²SCAN": 0.02, "HISS": 0.02, "r²SCAN": 0.0}, {"member": "Ta_In", "r²SCAN": 0.09}, {"member": "W_In", "note": "DD-r²SCAN's rests on an extended curve.", "HSE06": 0.01, "DD-r²SCAN": 0.05, "r²SCAN": 0.0}, {"member": "Re_In"}, {"member": "Os_In", "note": "HSE06's, DD-r²SCAN's, HISS's and r²SCAN's rest on an extended curve.", "HSE06": 0.04, "r²SCAN": 0.01}, {"member": "Ir_In", "note": "Its own record has further notes. HSE06's, DD-r²SCAN's, HISS's and r²SCAN's rest on an extended curve."}, {"member": "Pt_In", "note": "Its own record has further notes."}, {"member": "Au_In", "note": "Its own record has further notes. HSE06's and DD-r²SCAN's rest on an extended curve."}, {"member": "Bi_In"}]}, {"quantity": "the classical barrier to capturing a hole, in eV, where the level is in the gap and the curves give one under 2.5", "methods_and_checks": ["DFT, in supercells of 120 to 224 sites, with the screened hybrid HSE06, r²SCAN with 1/ε∞ of exact exchange (DD-r²SCAN), the middle-range hybrid HISS and plain r²SCAN. Each has its own band edges and its own curves, along the line between the two charges' minima. A small v is a vacancy. These missed their lab check: half of 16 in HSE06 were 0.12 to 2.3 eV where the measured activation energy is under 0.09, so a high one doesn't show that the real capture is slow."], "members": [{"member": "P_In", "note": "Its own record has further notes."}, {"member": "Ti_In", "HISS": 0.02}, {"member": "Cr_In", "note": "Its own record has further notes.", "HSE06": 0.0, "DD-r²SCAN": 0.04, "HISS": 0.01, "r²SCAN": 0.03}, {"member": "As_In"}, {"member": "Nb_In", "note": "HSE06's, DD-r²SCAN's, HISS's and r²SCAN's rest on an extended curve."}, {"member": "Mo_In", "note": "HSE06's is over 2.5."}, {"member": "Tc_In", "note": "HSE06's rests on an extended curve."}, {"member": "Ru_In"}, {"member": "Rh_In", "note": "Its own record has further notes. HSE06's, DD-r²SCAN's, HISS's and r²SCAN's rest on an extended curve."}, {"member": "Pd_In", "note": "Its own record has further notes. HSE06's, DD-r²SCAN's, HISS's and r²SCAN's rest on an extended curve.", "HSE06": 0.0, "DD-r²SCAN": 0.02, "HISS": 0.01, "r²SCAN": 0.0}, {"member": "Sb_In"}, {"member": "Ta_In", "note": "HSE06's, DD-r²SCAN's, HISS's and r²SCAN's rest on an extended curve."}, {"member": "W_In", "note": "HSE06's is over 2.5."}, {"member": "Re_In", "note": "HSE06's, DD-r²SCAN's and r²SCAN's rest on an extended curve."}, {"member": "Os_In"}, {"member": "Ir_In", "note": "Its own record has further notes. HSE06's, DD-r²SCAN's, HISS's and r²SCAN's rest on an extended curve."}, {"member": "Pt_In", "note": "Its own record has further notes. HSE06's, DD-r²SCAN's, HISS's and r²SCAN's rest on an extended curve.", "HSE06": 0.06, "HISS": 0.04, "r²SCAN": 0.05}, {"member": "Au_In", "note": "Its own record has further notes.", "HSE06": 0.02, "DD-r²SCAN": 0.0, "HISS": 0.0}, {"member": "Bi_In"}]}]}